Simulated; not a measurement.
{"formula": "TaV2P", "space_group": "Cmcm", "property": "optical response and colour of a metal", "method": {"name": "r²SCAN", "program": "dft", "known_error": "In our tests on 21 metals, its reflectance near 633 nm missed the measured one by 4 percentage points in the median, but by 19 to 28 in copper, TiN and AuAl₂, and in an earlier test by 38 in VN."}, "notes": ["The spectrum is that of independent particles, without local fields or spin–orbit coupling. The free electrons' damping isn't calculated, but taken as 0.1 eV. The transitions between bands are smeared by 0.1 eV, and their lifetimes, which would smooth peaks and dips, are left out.", "A reflectance is a flat surface's at normal incidence, and the colour is that of its mirror reflection in daylight. They and ε are means over polarisations. The film is free-standing and has that mean ε, and the sunlight is AM1.5G. The sphere is far smaller than the wavelength, and a value for a range is a mean over photon energy.", "The lowest plasmon is taken as the first energy at which ε₁ rises through zero with an ε₂ under 2, or under 5 if that zero is sharp. The strongest peak of energy loss can lie far higher. Over 8 eV ε₁ often grazes zero, so the plasmon can be many eV wide, and another zero could have counted. Its energy hasn't been tested against measurement."], "values": {"unscreened_plasma_energy_of_free_electrons_eV": 3.52, "least_unscreened_plasma_energy_over_polarisations_eV": 3.41, "polarisation_of_plasmon_and_onset": "none, as they are those of the mean ε", "lowest_plasmon_eV": 22.0, "interband_onset_eV": null, "reflectance_percent": {"450 nm": 52, "550 nm": 53, "633 nm": 55, "650 nm": 55}, "permittivity_at_633_nm": {"ε1": 3.2, "ε2": 25}, "interband_ε2": {"0.5 eV": 77, "0.75 eV": 49, "1 eV": 40, "1.25 eV": 35, "1.5 eV": 28, "2 eV": 24, "3 eV": 17, "5 eV": 10}, "colour_CIELAB": {"L*": 78, "a*": 0, "b*": 2, "C*": 2}, "sunlight_absorbed_by_an_opaque_piece_percent": 42, "daylight_through_a_10_nm_film_percent": 20, "width_of_hyperbolic_range_eV": 0.0, "absorption_of_a_small_sphere_in_water_um2_per_um3": {"400 to 700 nm": 12, "700 to 1350 nm": 4.5}, "mean_interband_ε2_from_800_to_2500_nm": 43}, "structure": {"cell": {"a": 3.277, "b": 9.202, "c": 7.361}, "sites": [["Ta", "4c", 0, 0.0439, 0.25], ["V", "8f", 0, 0.351, 0.0514], ["P", "4c", 0, 0.7592, 0.25]], "relaxed_in": "r²SCAN", "starting_structure": "a calculated one from the Alexandria database"}, "ground_state": {"method": "r²SCAN", "program": "dft", "energy_above_hull_meV_per_atom": 0, "magnetic_order": "none"}, "notes_on_the_results": {"notes": ["The free electrons' plasma energy is 3.52 eV (3.4 along a, 3.6 along b and 3.5 along c). The mean ε₁ first rises through zero at 0.99 eV, but with an ε₂ of 42 that is too damped to count as a plasmon. The lowest zero that is sharp, or has little loss, is the plasmon at 22.00 eV.", "The mean ε₂ of the transitions between bands is already over 1 at 0.3 eV, the lowest energy that is looked at, so no onset is given. A clear window, in which it stays under 1 just above the plasmon, is looked for only where the plasmon lies under 5 eV.", "At 633 nm, depending on the polarisation, it reflects 55% along a, 57% along b and 53% along c, a contrast of 4 points.", "The absorption of a small sphere of it in water has no strong, clear peak between 0.5 and 5 eV, but rises to 53 μm² per μm³ by 5 eV. The sphere's plasmon needs ε₁ near −3.5 and a small ε₂.", "From 5.73 eV to 6.75 eV, ε₁ is negative for one polarisation and positive for another, and that is the widest of several such stretches. But to count as hyperbolic it has to be larger in size than ε₂ in both, and no such range is 0.05 eV wide. Within that stretch it comes nearest at 6.24 eV, where ε is −0.91 + 6.3i along a, 1.9 + 8.2i along b and −2.0 + 6.3i along c."]}, "run_times": {"this_property": ["r²SCAN single point with independent-particle optics (8 atoms, 600 k-points, 65 empty bands): 15 min on 4 vCPUs (AMD EPYC)."]}}